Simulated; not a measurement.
{"formula": "Li2NiO2", "space_group": "Immm", "property": "lattice thermal conductivity", "of": {"temperature_K": 300}, "method": {"name": "the phonons' Boltzmann equation with three-phonon, four-phonon and isotope scattering, and wave-like tunnelling between branches, on forces from r²SCAN+U", "program": "The DFT code, phono3py 4.13 and FourPhonon 1.3, with our own scripts for the force constants", "known_error": "In our test of r²SCAN near 300 K on 44 crystals that are bonded in three dimensions, it lay typically 13% above single crystals' measured values and 50% above polycrystals', and one in ten was off by a factor of 2."}, "notes": ["The conductivity is a mean over directions, for the perfect lattice as it is at 0 K, whether or not that survives to this temperature.", "The force constants were fitted to the forces in 138 randomly displaced supercells, with Born charges found by perturbation theory with r²SCAN+U.", "The strongest bonds set the cubic forces' share, which says little of a loosely held atom.", "The carriers' medians are weighted by the heat that each mode carries, and that of the free path needn't be the product of the other two. These medians follow whichever modes still carry the heat, so more scattering can raise them.", "The carriers' speed along a direction is only its part that way, and the figures that name no direction are of the mean.", "Branches are counted from the lowest at each wavevector.", "The phonons' mesh has 2,850 wavevectors, and a listed mode's share of the heat is that of all its equivalent wavevectors together. The modes nearest Γ also stand for the longer waves that the mesh misses, so their shares, and those of the lowest frequencies, depend on the mesh.", "Tunnelling between branches is in the conductivity, and is left out of the shares of the heat and of the medians.", "The grains' walls are taken to scatter every phonon. The values by axis within one grain include tunnelling.", "The crystal is taken as perfectly ordered, and any mixing of its elements on one kind of site, as in a solid solution, would usually lower the conductivity, and greatly if their masses differ widely.", "Wavevectors q are in the reciprocal axes of the conventional cell.", "The remaining notes are on the crystal's structure and ground state.", "A real form can lie above another if it is made at high pressure or temperature. DFT can also misrank two forms, as r²SCAN puts rutile above anatase, and hcp Co above bcc.", "In a compound of low-spin Fe, Co or Ni without moments, the gap in r²SCAN+U can be too wide as well as too narrow."], "structure": {"cell": {"a": 2.769, "b": 3.738, "c": 8.918}, "sites": [["Li", "4i", 0, 0, 0.2995], ["Ni", "2a", 0, 0, 0], ["O", "4j", 0.5, 0, 0.1423]], "relaxed_in": "r²SCAN+U (U = 2.4 eV on Ni)", "starting_structure": "a measured one from the Crystallography Open Database"}, "values": {"conductivity_W_per_m_K": 35, "conductivity_by_axis_W_per_m_K": {"a": 66, "b": 17, "c": 23}, "isotopically_pure_conductivity_W_per_m_K": 37, "conductivity_in_100_nm_grains_W_per_m_K": 20, "conductivity_by_axis_within_one_100_nm_grain_W_per_m_K": {"a": 40, "b": 9.4, "c": 12}, "frequency_below_which_heat_is_carried_in_100_nm_grains_cm-1": {"50%": 162, "90%": 295}, "percent_of_heat_by_the_lowest_three_branches_in_100_nm_grains": 84, "lattice_thermal_diffusivity_mm2_per_s": 11, "isochoric_heat_capacity_MJ_per_m3_K": 3.2, "heat_carriers": {"median_free_path_nm": 49, "median_speed_km_per_s": 4.6, "median_lifetime_ps": 9.9, "percent_of_heat_capacity_that_carries_half_the_heat": 2.0}, "heat_carriers_along_the_best_direction": {"median_speed_km_per_s": 4.6, "median_lifetime_ps": 7.4, "percent_of_heat_capacity_that_carries_half_the_heat": 1.9}, "heat_carriers_along_the_worst_direction": {"median_speed_km_per_s": 2.6, "median_lifetime_ps": 16, "percent_of_heat_capacity_that_carries_half_the_heat": 0.64}, "frequency_below_which_heat_is_carried_cm-1": {"50%": 122, "90%": 266}, "percent_of_heat_by_frequency_cm-1": {"0 to 50": 13, "50 to 100": 28, "100 to 150": 21, "150 to 200": 15, "200 to 250": 11, "250 to 300": 6, "300 to 350": 2, "over 350": 3}, "percent_of_heat_by_branch": {"1": 24, "2": 29, "3": 38, "4": 5, "5": 2, "6": 1, "7 to 15": 3}, "modes_that_carry_the_most_heat": [{"branch": 3, "at": "q = (1/19, 1/15, 0)", "equivalent_wavevectors": 4, "frequency_cm-1": 65, "speed_km_per_s": 8.8, "lifetime_ps": 100, "percent_of_heat": 4.3}, {"branch": 3, "at": "q = (1/19, 0, 0)", "equivalent_wavevectors": 2, "frequency_cm-1": 61, "speed_km_per_s": 9.5, "lifetime_ps": 100, "percent_of_heat": 3.0}, {"branch": 2, "at": "q = (1/19, 1/15, 1/5)", "equivalent_wavevectors": 8, "frequency_cm-1": 53, "speed_km_per_s": 4.7, "lifetime_ps": 74, "percent_of_heat": 1.7}, {"branch": 2, "at": "q = (1/19, 0, 1/5)", "equivalent_wavevectors": 4, "frequency_cm-1": 49, "speed_km_per_s": 4.9, "lifetime_ps": 120, "percent_of_heat": 1.7}, {"branch": 2, "at": "q = (0, 1/15, 0)", "equivalent_wavevectors": 2, "frequency_cm-1": 19, "speed_km_per_s": 3.2, "lifetime_ps": 550, "percent_of_heat": 1.6}, {"branch": 3, "at": "q = (0, 0, 1/5)", "equivalent_wavevectors": 2, "frequency_cm-1": 53, "speed_km_per_s": 7.0, "lifetime_ps": 77, "percent_of_heat": 1.5}, {"branch": 3, "at": "q = (0, 1/15, 1/5)", "equivalent_wavevectors": 4, "frequency_cm-1": 60, "speed_km_per_s": 6.4, "lifetime_ps": 58, "percent_of_heat": 1.4}, {"branch": 3, "at": "q = (1/19, 1/15, 1/5)", "equivalent_wavevectors": 8, "frequency_cm-1": 84, "speed_km_per_s": 7.9, "lifetime_ps": 19, "percent_of_heat": 1.2}], "heat_capacity_weighted_anharmonic_linewidth_percent_of_frequency": 1.2, "cubic_forces_at_classical_thermal_displacements_percent_of_harmonic": 17, "four_phonon_percent_of_heat_carrying_phonons_scattering": 6, "tunnelling_percent_of_conductivity": 1}, "ground_state": {"method": "r²SCAN+U", "program": "dft", "energy_above_hull_meV_per_atom": 56, "magnetic_order": "none"}, "notes_on_the_results": {"notes": ["The conductivity would be 7% higher without four-phonon scattering, and 2% lower in the relaxation-time approximation.", "Our own correction for the longest sound waves, which phono3py's mesh samples poorly, gives 9% of the conductivity.", "By the fitted force constants, the lowest optical mode at Γ is 290 cm⁻¹, moving the atoms mostly along a, with 84% of its kinetic energy on Li and 16% on Ni; and the lowest mode of the waves that double the cell, at the zone-boundary point q = (0, 0, 1), is 94 cm⁻¹, moving the atoms mostly along b, with 72% of its kinetic energy on O and 28% on Li. A mode can be low because its atoms are heavy, so these shares needn't show which atom is held most loosely.", "A separate calculation of its harmonic spectrum, by frozen waves, found no imaginary mode at its own wavevectors.", "The remaining notes are on the crystal's structure and ground state.", "The crystal lies 56 meV per atom above another structure of this formula, one from the Materials Project in space group P-3m1."]}, "run_times": {"this_property": ["Drawing of randomly displaced supercells: 1 s on 4 vCPUs (AMD EPYC).", "r²SCAN+U single point, 142 runs: from 5 s (20 atoms, 12 k-points) to 14 s (30 atoms, 3×3×3 k-mesh) on 4 vCPUs (AMD EPYC), summing to 20 min.", "r²SCAN+U DFPT permittivity and Born charges with their ground state (5 atoms, 320 k-points, further k-points of its own for the field's response): 26 s on 4 vCPUs (AMD EPYC).", "phono3py and FourPhonon, phonon Boltzmann transport with three-phonon scattering and randomly sampled four-phonon processes, after a fit of force constants to given forces (5 atoms, 2,850 three-phonon q-points): 8.3 min on 16 vCPUs (AMD EPYC).", "Together these used 3.6 vCPU-hours."]}}